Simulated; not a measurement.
{"formula": "Ti4TaB6", "space_group": "Cmmm", "property": "electric field gradients and quadrupole couplings", "method": {"name": "r²SCAN", "program": "dft", "known_error": "In our tests on 74 crystals, 83 quadrupole couplings of various elements lay typically 10% from the measured ones, and within 25% four times in five, though small ones can be far off."}, "notes": ["The gradients are for atoms at rest. Vzz is the tensor's principal value of largest size. A coupling is the size of eQVzz/h, for the isotope's tabulated quadrupole moment Q (Stone, IAEA, INDC(NDS)-0833, 2021). A site's number counts its element's sites in the structure's order.", "Spin–orbit coupling is left out, which can move the gradients at and beside Ta. In our tests it moved some heavy elements' by next to nothing, and Bi's in Bi₂Se₃ by over half."], "caution": "Some of these results are doubtful; see the notes after them.", "values": {"sites": {"Ti1": {"Vzz_1e21_V_per_m2": 1.7, "asymmetry": 0.83, "isotope": "49Ti", "quadrupole_coupling_size_MHz": 10.1, "highest_NQR_line_MHz": 2.01}, "Ti2": {"Vzz_1e21_V_per_m2": -1.33, "asymmetry": 0.94, "isotope": "49Ti", "quadrupole_coupling_size_MHz": 7.92, "highest_NQR_line_MHz": 1.54}, "Ta": {"Vzz_1e21_V_per_m2": 11.3, "asymmetry": 0.21, "isotope": "181Ta", "quadrupole_coupling_size_MHz": 865, "highest_NQR_line_MHz": 185}, "B1": {"Vzz_1e21_V_per_m2": -0.05, "asymmetry": 0.33, "Vzz_axis": "along c", "isotope": "11B", "quadrupole_coupling_size_MHz": 0.046, "highest_NQR_line_MHz": 0.023}, "B2": {"Vzz_1e21_V_per_m2": -0.05, "asymmetry": 0.19, "Vzz_axis": "along c", "isotope": "11B", "quadrupole_coupling_size_MHz": 0.047, "highest_NQR_line_MHz": 0.024}, "B3": {"Vzz_1e21_V_per_m2": 0.06, "asymmetry": 0.76, "Vzz_axis": "along b (towards a neighbouring B)", "isotope": "11B", "quadrupole_coupling_size_MHz": 0.064, "highest_NQR_line_MHz": 0.035}}}, "structure": {"cell": {"a": 3.05, "b": 22.283, "c": 3.278}, "sites": [["Ti", "4i", 0, 0.3848, 0], ["Ti", "4j", 0, 0.1949, 0.5], ["Ta", "2a", 0, 0, 0], ["B", "4i", 0, 0.2719, 0], ["B", "4j", 0, 0.0832, 0.5], ["B", "4j", 0, 0.4591, 0.5]], "relaxed_in": "r²SCAN", "starting_structure": "a calculated one from the Open Quantum Materials Database"}, "ground_state": {"method": "r²SCAN", "program": "dft", "energy_above_hull_meV_per_atom": 41, "magnetic_order": "none"}, "notes_on_the_results": {"notes": ["By Löwdin's projections, B1's p orbital along the axis of Vzz holds 0.96 electrons, and the two across it 0.91 each on average; B2's p orbital along the axis of Vzz holds 0.95 electrons, and the two across it 0.90 each on average; B3's p orbital along the axis of Vzz holds 0.85 electrons, and the two across it 0.90 each on average. These counts move charge from anions to cations, so they compare only between sites with like neighbours, and to about 0.03 electron. In our tests an imbalance of under 0.2 electron followed the gradient poorly.", "At Ti1, Ti2 and Ta, a coarser mesh of k-points may change the gradient by up to a quarter, or by 0.04 × 10²¹ V/m² where it is small.", "Where the asymmetry is near 1, Vzz's sign and axis say little."]}, "run_times": {"this_property": ["r²SCAN single point with electric field gradients, 2 runs (11 atoms): 8 s (960 k-points) and 14 s (2,375 k-points) on 16 vCPUs (AMD EPYC).", "r²SCAN single point (11 atoms, 960 k-points): 10 s on 16 vCPUs (AMD EPYC).", "Together these used 8.5 vCPU-minutes."]}}